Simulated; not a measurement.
{"formula": "TiSnO3", "space_group": "R-3", "property": "point defect", "of": {"defect": "Cr on Ti's site"}, "method": {"name": "r²SCAN+rVV10 supercell at one k-point, searched from several starting structures in PBEsol, relaxed in VASP, given its energies by single points in our DFT code, corrected for its size, and set against HSE06's band edges", "program": "VASP 6.6.1 for the supercells' structures, with our DFT code for their energies, our DFT code for the band edges and the permittivity, and pydefect 0.10.1 for the correction", "known_error": "Twenty-nine levels of Ti to Cu, nearly all in tetrahedral semiconductors, were 0.2 eV from measured ones on average, but both in gaps of over 3.5 eV were 0.8 too high; formation energies were 0.5 eV off for Schottky and Frenkel pairs, nearly all in halides, and a like calculation of neutral oxygen vacancies was 0.8 eV off. All those tests but the oxygen vacancies' had VASP's energies for the supercells, and not our DFT code's. The cells weren't relaxed again in our DFT code, which would usually change the energies only slightly."}, "notes": ["Charges from +2 to −2 were calculated, in a supercell of 60 atoms whose images lie 10.1 Å apart. There, at one mean-value k-point, away from Γ, VASP relaxed 28 defect structures with PBEsol, and then, with r²SCAN+rVV10, the best at each charge that the defect held. A relaxation stops, often at its first step in the second functional, once it is predicted to gain under 4 meV more in the first or 8 meV in the second, and that gain is counted. One that runs out of steps may have up to 50 meV left. The size correction (after Kumagai and Oba) uses a static permittivity of 10 to 30 by axis.", "Only the nearest neighbours are listed, so longer bonds may be left out.", "The remaining notes are on the crystal's structure and ground state.", "The gap in r²SCAN+rVV10 is typically 20 to 30% too narrow, by our tests."], "caution": "Some of these results are doubtful; see the notes after them.", "values": {"host_band_gap_eV": 1.89, "stable_charges": [0, -1], "further_charges_may_be_stable": true, "transition_levels": [{"charges": "0/-1", "above_valence_band_eV": null, "below_conduction_band_eV": null}], "formation_energy_with_fermi_level_at_valence_band_top_eV": {"0": null, "-1": 0.97}, "formation_energy_with_fermi_level_in_mid_gap_eV": 0.03, "growth_for_these_energies": {"favours_the_defect": "most", "chemical_potentials_from_elements_at_0_K_eV": {"Cr": -1.82, "Ti": -4.28}, "in_equilibrium_with": ["the phases into which the crystal would decompose, in its place", "elemental Sn", "solid SnO₂ from the Materials Project", "solid TiO₂ from the Materials Project", "solid Cr₂O₃ from the Materials Project"]}, "unpaired_electrons": {"-1": 3}}, "structure": {"cell": {"a": 5.061, "c": 20.541}, "sites": [["Ti", "6c", 0, 0, 0.1701], ["Sn", "6c", 0, 0, 0.393], ["O", "18f", 0.0012, 0.3554, 0.5519]], "relaxed_in": "r²SCAN+rVV10", "starting_structure": "a calculated one from the Materials Project"}, "ground_state": {"method": "r²SCAN+rVV10", "program": "our DFT code", "energy_above_hull_meV_per_atom": 27, "magnetic_order": "none"}, "notes_on_the_results": {"notes": ["Aligned by the mean electrostatic potential, HSE06's valence-band top lies 0.17 eV below r²SCAN+rVV10's, and its conduction-band bottom 0.53 eV above r²SCAN+rVV10's, whose gap is 1.19 eV with the supercell's settings. These values leave out spin–orbit coupling, which hardly changes the ground state's gap. Unless it is said below, a deep level stays put while those edges move, so its depth changes by that edge's shift.", "The formation energies and levels are from single points in our DFT code with r²SCAN+rVV10, at the same k-point, on the structures that VASP relaxed: the perfect cell's and the defect's at charges of +2, −1 and −2. The elements' energies are our DFT code's too, as the chemical potentials are. The structures, the spins, the orbitals that decide which states count and the band masses are VASP's. So are r²SCAN's own gap and band edges above. Any other structure's energy is VASP's, plus the two codes' difference at the nearest of those charges.", "The level (0/−1) isn't given: a further hole may well be held like the one before it, but this method can't show how deeply. It isn't known whether the defect can turn positive.", "At a charge of −1, with three unpaired electrons and 95% of the atoms' spin on one Cr, it has 6 O at 1.97 Å, where Ti had 6 O at 1.92 to 1.99 Å.", "These energies put the crystal 27 meV per atom above its competing phases of other formulas, which is within the functional's error, so it is taken as level with them, which narrows the chemical potentials' range or fixes them.", "Where Cr has a partly filled d or f shell, its levels are less sure, since r²SCAN misplaces such a shell. At a charge of −2 a state with four unpaired electrons lay lowest in PBEsol, but had some of its charge in a band. So the one that was kept, with no unpaired electrons, may be an excited state, and that charge more stable than it seems.", "These further numbers aren't settled. A state at a charge of 0 isn't counted, since some of the charge is in a band. If it is counted, then by r²SCAN+rVV10's own states, at +2, +1, 0, −1 and −2, (0/−1) lies 0.30 eV inside the valence band. A carrier in a wide orbital is counted from its band edge there, and moves with it from r²SCAN to HSE06. The energy of so spread a hole depends on the cell. At its one k-point, the perfect crystal's highest filled level lies 0.44 eV below the valence-band top.", "These numbers aren't settled, and are only for information. With the Fermi level at the valence-band top, the formation energy came out at 0.96 eV or less at a charge of 0. A bound isn't a run's energy, but that of the next charge with a weakly bound carrier added.", "With the Fermi level at the valence-band top, the formation energy is 3.16 eV at a charge of +2 and 4.36 eV at −2. By these runs those charges are never stable, and in a larger cell the defect may not keep them.", "O₂ is taken as no richer than at 1000 K and 1 bar, and all else is at 0 K. With the Fermi level less than 0.92 eV below the conduction-band bottom its energy is below zero, so it would form until it had pushed the Fermi level back."]}, "run_times": {"this_property": ["Our DFT code, r²SCAN single point, 2 runs (10 atoms): 6 s (81 k-points) and 10 s (256 k-points) on 4 vCPUs (AMD EPYC).", "Our DFT code, r²SCAN single point with band energies, 3 runs (10 atoms, 81 k-points): from 8 s (bands at 33 k-points) to 10 s (bands at 69 k-points) on 4 vCPUs (AMD EPYC), summing to 26 s.", "Our DFT code, HSE06 single point with band energies (10 atoms, 108 k-points, bands at 2 k-points): 52 s on 16 vCPUs (Intel Xeon).", "Our DFT code, r²SCAN single point with band energies (10 atoms, 196 k-points, bands at 4 k-points): 5 s on 4 vCPUs (AMD EPYC 9R45).", "Our DFT code, r²SCAN DFPT Γ-point phonons, permittivity and Born charges with their ground state (10 atoms, 108 k-points, further k-points of its own for the field's response): 67 s on 4 vCPUs (Intel Xeon 6975P-C).", "pydefect, finite-size charge corrections, 27 runs: 2 to 4 s each on 4 vCPUs, summing to 59 s.", "Our DFT code, r²SCAN+rVV10 single point, 4 runs (60 atoms, 1 k-point): from 17 s to 60 s (spin-polarised, charged cell) on 4 vCPUs (Intel Xeon), summing to 2.5 min.", "Our DFT code, r²SCAN+rVV10 single point with band energies (10 atoms, 196 k-points, bands at 4 k-points): 11 s on 4 vCPUs (Intel Xeon).", "Its runs, timed or not, include those on the perfect crystal, and any on an element, but not those behind its hull of competing phases."]}}